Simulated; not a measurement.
{"formula": "Cu2HgSnTeSe3", "space_group": "Cm", "property": "Seebeck coefficient against doping and temperature", "of": {"carriers": "holes"}, "method": {"name": "Boltzmann equation at a constant relaxation time, on HSE06's bands with spin–orbit coupling, as our own script fitted them to its levels and r²SCAN's", "program": "The DFT code and BoltzTraP2 26.3.1", "known_error": "In our tests on five undoped semimetals at 300 K, it had the wrong sign in two, and missed the measured coefficients by 8 to 79 μV/K, while it gave another, Fe₂VAl, a false gap of about 1 eV. In later tests with the DFT code on ScAs and WSi₂, whose bands overlap by over 1 eV, it had the right signs, and missed their small coefficients by up to 7 μV/K. Our only test on a doped crystal whose bands overlap by over 0.1 eV in r²SCAN was Cu₃SbSe₄, which is really a semiconductor, and there it missed measured coefficients by up to 370 μV/K."}, "notes": ["BoltzTraP2 interpolated the bands from 361 k-points that symmetry leaves distinct, and misses further points near the edges by about 2 meV.", "The undoped values hang on the gap, and the coefficient above all on the assumption that electrons and holes have the same relaxation time. At 300 K they hold only for a perfect crystal, since a real one's defects can outnumber so few carriers.", "Each mass is that of one parabolic band with as many holes and the same conductivity or Seebeck coefficient. Those are of the holes alone, and count the undoped crystal's own among them.", "The values without an axis are for grains of all orientations side by side. In so low a symmetry the axes are the conductivity's principal ones, which are found anew at each doping and temperature.", "While one sign of carrier conducts, the coefficient depends on how the relaxation time changes with energy, and not on its length. The second set of values has scattering in proportion to the density of states, which in doped crystals missed measurements by more, nearly always falling short, and sometimes had the wrong sign.", "Doping only moves the Fermi level in the static crystal's bands, which is crude at 10²¹ per cm³. Phonon drag and polarons are left out, and whether the crystal can be so doped or so heated isn't calculated.", "The remaining notes are on the crystal's structure and ground state.", "r²SCAN+rVV10 puts Cu's and Ag's filled d levels too high, so such a compound's gap is typically 0.6 to 1.1 eV too narrow, and can close."], "caution": "Some of these results are doubtful; see the notes after them.", "structure": {"cell": {"a": 8.395, "b": 8.381, "c": 7.148, "beta": 125.47}, "sites": [["Cu", "4b", 0, 0.2364, 0], ["Hg", "2a", 0.4913, 0, 0.4813], ["Sn", "2a", 0.9774, 0, 0.4819], ["Te", "2a", 0.381, 0, 0.7805], ["Se", "2a", 0.8843, 0, 0.7687], ["Se", "4b", 0.3508, 0.2574, 0.2052]], "relaxed_in": "r²SCAN+rVV10", "starting_structure": "a calculated one from the Open Quantum Materials Database"}, "values": {"seebeck_coefficient_microvolt_per_K": null}, "ground_state": {"method": "r²SCAN+rVV10", "program": "dft", "energy_above_hull_meV_per_atom": 30, "magnetic_order": "none"}, "notes_on_the_results": {"notes": ["The fit to HSE06's levels misses by more than our check allows. So the figures are only a guide, and aren't counted as this crystal's values.", "The bands are r²SCAN's, corrected by a fit to HSE06's own levels at 62 k-points. Near the edges the fit misses a point that is left out of it by about 46 meV, on average.", "The bands have a gap of 0.23 eV, against an overlap of 0.10 eV in r²SCAN with spin–orbit coupling. HSE06 was made self-consistent on a thin k-mesh, which can widen a narrow gap by about 0.05 eV.", "Within 0.3 eV of their top, the valence bands have maxima at a point near k = (0.06, 0, −0.05) (2 valleys, with one spin), at a point near k = (0.06, 0.03, −0.05) (one valley, with one spin, 0.17 eV lower) and at a point near k = (0.06, 0, −0.07) (2 valleys, with one spin, 0.18 eV lower). Here k is in the reciprocal axes of the conventional cell. Near the valence band's top the fit misses one of HSE06's own levels by 130 meV, so a valley there may be only the fit's, and the holes' masses and coefficients may be well off. Valleys with a barrier of under 15 meV between them count as one. Where the coupling parts the spins, a valley that is named for a point may lie beside it.", "If the real crystal has a gap, even HSE06 may leave it too narrow or closed, since the structure was relaxed without one, which can move the bonds that set it.", "The undoped crystal's own electrons and holes change the coefficient by 10 μV/K or more up to 10¹⁹ per cm³ at 600 K and up to 10¹⁹ at 900 K, and the second set's often at heavier doping and lower temperature too. Those values, of which some even have their sign reversed, hang on the gap, and on giving electrons and holes the same relaxation time.", "The highest power factor is sought among the dopings of 10¹⁷ to 10²¹ per cm³ that give the coefficient the carriers' own sign, and leave the Fermi level within 0.5 eV of the gap. At 300 K its coefficient is under 100 μV/K in size, so the carriers' own conduction of heat would leave a poor thermoelectric."]}, "run_times": {"this_property": ["r²SCAN single point (8 atoms, 48 k-points): 12 s on 4 vCPUs (AMD EPYC).", "r²SCAN single point (8 atoms, 420 k-points): 24 s on 16 vCPUs (AMD EPYC).", "r²SCAN single point with band energies (8 atoms, 245 k-points, bands at 334 k-points): 37 s on 16 vCPUs (AMD EPYC).", "r²SCAN single point with band energies, 2 runs (8 atoms, 245 k-points): 28 s (bands at 15 k-points) and 28 s (bands at 10 k-points) on 4 vCPUs (AMD EPYC).", "r²SCAN+SOC single point with band energies, 9 runs (8 atoms, 245 k-points): from 52 s (bands at 8 k-points) to 89 s (bands at 104 k-points) on 16 vCPUs (AMD EPYC), summing to 10 min.", "Gaussian-process model of a hybrid's correction to the bands, 5 runs: 2 to 4 s each on 4 vCPUs, summing to 16 s.", "HSE06+SOC single point with band energies, 4 runs (8 atoms, 16 k-points, light settings): from 4.4 min (bands at 12 k-points) to 4.6 min (bands at 18 k-points) on 16 vCPUs (AMD EPYC), summing to 18 min.", "BoltzTraP2, band interpolation and Boltzmann transport (8 atoms, 8 bands, 361 irreducible k-points): 23 s on 4 vCPUs (AMD EPYC).", "BoltzTraP2, band interpolation and search for valleys (8 atoms, 8 bands, 361 irreducible k-points): 23 s on 4 vCPUs (AMD EPYC).", "Together these used 8.0 vCPU-hours."]}}